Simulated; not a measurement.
{"series": "addition to dangling bonds, as the site changes (reaction: SiH₂(g) → SiH₂*; crystal: 4H-SiC; face: (0001) with bilayer steps; cover of the other sites: H)", "what_changes": "the site", "about": "These values are gathered from the members' own records, and the series may have further members that aren't given here. A pair of members is compared in the methods that have both. The methods disagree on it if two put it in opposite orders, each by more than any stated margin, and it's otherwise too close to tell if one is within that margin. Signs are counted likewise. A percentage is null where the mean size is within the margin. Agreement between methods doesn't show that they're right.", "quantities": [{"quantity": "the largest rise on the whole way from the reactants to the products, any desorption included, in eV", "methods_and_checks": ["Plane-wave PAW DFT on slabs in the DFT code, with no zero-point terms. A learned potential proposed the structures, r²SCAN+rVV10 converged them, and any other method is a single point on those. This sort of step missed our check against measurements. Against the measured activation energy of acetylene's sticking on Si(001), with zero-point terms added and the lowest of our mechanisms, r²SCAN+rVV10 was 0.50 eV too low (311% of its size). On the same structures the error was 0.48 eV (302%) in HSE06-D3(BJ), 0.41 eV (255%) in rev-vdW-DF2, 0.01 eV (6%) in RPBE. An apparent activation energy of sticking is only a rough measure of the saddle's energy from the gas. RPBE has no dispersion term, so can put a state that dispersion binds, as it does a large adsorbed molecule, far too high. The methods' agreement is therefore also counted without it."], "members": [{"member": "at an atom of a step's edge and a top atom bonded to it (bare C and bare Si)", "note": "No saddle was found. Its own record lists a doubt.", "r²SCAN+rVV10": 0.0}, {"member": "at an atom of a step's edge and the lower terrace's nearest (bare C and bare Si)", "note": "No saddle was found. Its own record lists a doubt.", "r²SCAN+rVV10": 0.0}, {"member": "at two neighbouring atoms of a step's edge (bare C and bare C)", "note": "Its own record lists a doubt. Its barrier counts from a state that already has one of the new bonds, so its saddle is only the later part's.", "r²SCAN+rVV10": 0.06, "HSE06-D3(BJ)": 0.06, "rev-vdW-DF2": 0.02, "RPBE": 0.0, "ωB97M-V": 0.13}]}, {"quantity": "the reaction energy, in eV", "methods_and_checks": ["Plane-wave PAW DFT on slabs in the DFT code, with no zero-point terms. A learned potential proposed the structures, r²SCAN+rVV10 converged them, and any other method is a single point on those. This sort of step missed our check against measurements. Against the measured activation energy of acetylene's sticking on Si(001), with zero-point terms added and the lowest of our mechanisms, r²SCAN+rVV10 was 0.50 eV too low (311% of its size). On the same structures the error was 0.48 eV (302%) in HSE06-D3(BJ), 0.41 eV (255%) in rev-vdW-DF2, 0.01 eV (6%) in RPBE. An apparent activation energy of sticking is only a rough measure of the saddle's energy from the gas. RPBE has no dispersion term, so can put a state that dispersion binds, as it does a large adsorbed molecule, far too high. The methods' agreement is therefore also counted without it."], "members": [{"member": "at an atom of a step's edge and a top atom bonded to it (bare C and bare Si)", "note": "Its own record lists a doubt.", "r²SCAN+rVV10": -3.57, "HSE06-D3(BJ)": -3.68, "rev-vdW-DF2": -3.27, "RPBE": -2.77, "ωB97M-V": -3.32}, {"member": "at an atom of a step's edge and the lower terrace's nearest (bare C and bare Si)", "note": "Its own record lists a doubt.", "r²SCAN+rVV10": -5.32, "HSE06-D3(BJ)": -5.68, "rev-vdW-DF2": -5.17, "RPBE": -4.54}, {"member": "at two neighbouring atoms of a step's edge (bare C and bare C)", "note": "Its own record lists a doubt. Its barrier counts from a state that already has one of the new bonds, so its saddle is only the later part's.", "r²SCAN+rVV10": -4.12, "HSE06-D3(BJ)": -4.46, "rev-vdW-DF2": -4.1, "RPBE": -3.54, "ωB97M-V": -4.32}], "agreement": {"margin": 0.03, "all methods but RPBE": {"on_each_member's_sign": {"agree": 3, "disagree": 0}, "on_each_pair's_order": {"agree": 3, "disagree": 0}}, "all methods": {"on_each_member's_sign": {"agree": 3, "disagree": 0}, "on_each_pair's_order": {"agree": 3, "disagree": 0}}, "HSE06-D3(BJ) against r²SCAN+rVV10": {"on_each_member's_sign": {"agree": 3, "disagree": 0}, "on_each_pair's_order": {"agree": 3, "disagree": 0}, "mean_difference": -0.27, "mean_absolute_difference_as_percent_of_the_mean_size": 6.2, "mean_absolute_difference_in_changes_between_members_as_percent_of_their_mean_size": 14.3}, "rev-vdW-DF2 against r²SCAN+rVV10": {"on_each_member's_sign": {"agree": 3, "disagree": 0}, "on_each_pair's_order": {"agree": 3, "disagree": 0}, "mean_difference": 0.157, "mean_absolute_difference_as_percent_of_the_mean_size": 3.6, "mean_absolute_difference_in_changes_between_members_as_percent_of_their_mean_size": 16.0}, "ωB97M-V against r²SCAN+rVV10": {"on_each_member's_sign": {"agree": 2, "disagree": 0}, "on_each_pair's_order": {"agree": 1, "disagree": 0}, "mean_difference": 0.025, "mean_absolute_difference_as_percent_of_the_mean_size": 5.9, "mean_absolute_difference_in_changes_between_members_as_percent_of_their_mean_size": 81.8}, "RPBE against r²SCAN+rVV10": {"on_each_member's_sign": {"agree": 3, "disagree": 0}, "on_each_pair's_order": {"agree": 3, "disagree": 0}, "mean_difference": 0.72, "mean_absolute_difference_as_percent_of_the_mean_size": 16.6, "mean_absolute_difference_in_changes_between_members_as_percent_of_their_mean_size": 12.6}}}]}